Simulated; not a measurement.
{"formula": "V2Si2O7", "space_group": "Fd-3m", "property": "magnetocrystalline anisotropy and orbital moments", "method": {"name": "r²SCAN with spin–orbit coupling, by second variation with a local stand-in for r²SCAN's exchange–correlation kernel in the spins' response", "program": "dft", "known_error": "Our tests hardly cover such a crystal, and so don't give its error."}, "notes": ["The crystal and its order are cubic, so to second order in the coupling no direction is favoured. The fourth-order constant that is left isn't calculated.", "Orbital moments are means over a site's atoms, within atomic spheres, in second variation, and positive where parallel to the atom's spin.", "The finest k-mesh has 64 points, with 111 empty bands and a smearing of 0.05 eV.", "An element's sites are numbered as they come in the structure.", "The remaining notes are on the crystal's structure and ground state.", "In our tests on oxides, the gap in r²SCAN with a U missed measured ones by 0.5 eV on average, and was about as often too wide as too narrow.", "r²SCAN+U can choose the wrong magnetic order, or give one to a crystal that really has none."], "caution": "Some of these results are doubtful; see the notes after them.", "structure": {"origin_choice": 2, "cell": {"a": 9.124}, "sites": [["V", "16c", 0, 0, 0], ["Si", "16d", 0.5, 0.5, 0.5], ["O", "8a", 0.125, 0.125, 0.125], ["O", "48f", 0.4226, 0.125, 0.125]], "relaxed_in": "r²SCAN+U (U = 1 eV on V)", "starting_structure": "a calculated one from the Alexandria database"}, "values": {"anisotropy_constant_MJ_per_m3": null, "spin_magnetisation_T": 0.49, "orbital_moments_μB": {"spins along a": {"V": -0.029}}}, "ground_state": {"method": "r²SCAN+U", "program": "dft", "energy_above_hull_meV_per_atom": 75, "magnetic_order": "ferromagnetic"}, "notes_on_the_results": {"notes": ["These values may be far off, even in sign, since it is an insulator whose V has 2 of one spin's d orbitals, and none of the other's, over 80% full.", "Spin–orbit coupling is added to the collinear state by second variation. In r²SCAN the spin moments within atomic spheres are V 1.57, O1 0.06 μB. This calculation leaves out the U, so its moments and gap differ from the ground state's. Without spin–orbit coupling, and on a rough k-mesh, the gap is about 1.6 eV.", "The remaining notes are on the crystal's structure and ground state.", "Another structure of this formula, one from the Materials Project in space group P-1, lies 30 meV per atom below the crystal."]}, "run_times": {"this_property": ["r²SCAN single point with force-theorem magnetic anisotropy (22 atoms, 4×4×4 k-mesh, spin-polarised): 36 s on 4 vCPUs (AMD EPYC)."]}}